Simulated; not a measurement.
{"formula": "Ag2GaAl", "space_group": "C2/c", "property": "plasma frequency and Fermi velocity", "method": {"name": "r²SCAN", "program": "The DFT code and BoltzTraP2 26.3.1", "known_error": "In our tests on 28 metals, its plasma frequencies missed the measured ones by 13% in the median and were mostly too high, most of all in the magnets Fe and FeSn, at 1.7 and 2.6 times the measured."}, "notes": ["BoltzTraP2 interpolated the bands from 3180 irreducible k-points. The sums over the Fermi surface are at 300 K, without spin–orbit coupling. The plasma frequency is Drude's, unscreened. All electrons are taken to have one mean free path λ, which isn't calculated. Correlations that make electrons heavier are left out."], "values": {"plasma_frequency_eV": 6.84, "rms_fermi_velocity_1e5_m_per_s": 10.9, "resistivity_times_mean_free_path_1e-16_ohm_m2": 12.0, "lowest_plasma_frequency_eV": 6.62, "highest_plasma_frequency_eV": 7.0, "resistivity_times_mean_free_path_along_best_axis_1e-16_ohm_m2": 11.6, "resistivity_times_mean_free_path_along_worst_axis_1e-16_ohm_m2": 12.5}, "structure": {"cell": {"a": 5.756, "b": 9.53, "c": 5.629, "beta": 120.43}, "sites": [["Ag", "8f", 0.2464, 0.0505, 0.241], ["Ga", "4e", 0, 0.2986, 0.25], ["Al", "4e", 0, 0.7967, 0.25]], "relaxed_in": "r²SCAN", "starting_structure": "a calculated one from the Alexandria database"}, "ground_state": {"method": "r²SCAN", "program": "dft", "energy_above_hull_meV_per_atom": 38, "magnetic_order": "none"}, "notes_on_the_results": {"notes": ["The plasma frequency is 7.00 eV at 11° from the normal to the ab plane, 6.89 at 11° from a and 6.62 along b, with a root mean square of 6.84. On their own k-mesh, these sums have 0.25 states per eV and atom at the Fermi level.", "The resistivity times λ is 11.6 × 10⁻¹⁶ Ω m² along c, 11.9 normal to the bc plane and 12.5 along b, with a harmonic mean of 12.0."]}, "run_times": {"this_property": ["r²SCAN single point with band energies, 9 runs (8 atoms, 7×7×7 k-mesh): from 10 s (bands at 167 k-points) to 20 s (bands at 1,233 k-points) on 16 vCPUs (AMD EPYC), summing to 2.4 min.", "BoltzTraP2, band interpolation and Boltzmann transport, 3 runs (8 atoms, 6 bands): from 11 s (167 irreducible k-points) to 20 s (1,233 irreducible k-points) on 4 vCPUs (AMD EPYC), summing to 42 s.", "BoltzTraP2, band interpolation and Boltzmann transport (8 atoms, 6 bands, 3,180 irreducible k-points): 54 s on 32 vCPUs (AMD EPYC).", "Together these used 70 vCPU-minutes."]}}